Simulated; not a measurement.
{"material": "V₂AlC on Si(110)", "family": "metallic compounds on silicon and germanium", "design": {"semiconductor": "Si", "face": "(110)", "contact": "V2AlC"}, "name": "V₂AlC on Si(110)", "semiconductor": "Si", "semiconductor_face": "(110)", "contact": "V2AlC", "contact_structure": "MAX phase", "contact_space_group": "P6_3/mmc", "spin": "none, so any magnetic order is left out", "terminating_element": null, "segregated_element": null, "method": "Periodic cells of alternating semiconductor and contact, each with two interfaces and its own orientation of the contact, which takes the strain. The learned potential PET-MAD chose each cell's endings and arrangement. Our DFT code then relaxed all but the semiconductor's middle in r²SCAN (PAW, 480 eV). A barrier joins r²SCAN's Fermi level to the bulk's HSE06 band edges through the electrostatic potential in that middle, with spin–orbit coupling in the valence edge. It and the interface energy are means of the cell's two interfaces. The interface energy is against the bulk semiconductor and the strained contact, whose strain energy is the learned potential's, at the chemical potentials given, which are in the middle of any range that is left free, and against the pure element for any added atoms. That with no reservoir has each cell at the potentials that favour it least, of those that the two crystals allow. A relaxation has settled once its forces are under 0.12 eV/Å and the next step promises under 0.03 eV, or once they are under 0.35 eV/Å and two steps have gained under 0.03 eV.", "check_against_measurements": {"summary": "This method failed its comparison with measurements on such contacts. Against published barriers of 12 compound contacts on Si and Ge, half of them sputtered nitrides and most with one reading, it was 0.30 eV off (root mean square). The difference between two contacts was 0.36 eV off, which is worse than the 0.26 eV of predicting none, and had the right sign in only 7 of 18 pairs that differ by 0.2 eV or more. Three of the nitrides, including the worst miss, had an amorphous layer at the interface, which the calculation lacks, but it fails without them too. SiGe and interface energies are unchecked. So these values are this method's, and aren't known to be a real contact's.", "properties": {}}, "notes": ["with one cell, the barrier is that of the arrangement found, and another search could give a different one", "every interface is clean and at 0 K; the search lets the outer 3 to 4 Å of each crystal mix, which for a reactive metal can take up most or all of the contact, as that may be only 11 Å thick", "the search is short and can miss the lowest arrangement, and the barriers have no image lowering or band bending", "the k-mesh is shifted to leave out the zone's centre, so states at a band's very edge aren't sampled; a negative barrier means that the Fermi level lies in the band, and its size is rough", "VASP supplied the band edges' small steps from the k-mesh to the true extrema, and the spin–orbit shift"], "electron_barrier_eV": 0.36, "hole_barrier_eV": 0.76, "hse06_band_gap_eV": 1.12, "interface_energy_J_per_m2": 0.4, "interface_energy_with_no_reservoir_J_per_m2": 1.42, "values_are": "means over the cells", "cells_without_a_result": 0, "barrier_standard_error_eV": 0.14, "barrier_standard_error_is": "from the 0.14 eV by which such a contact's cells usually scatter", "chemical_potentials_against_the_elements_eV": {"Si": 0.0, "V": -0.41, "Al": -0.82, "C": -0.82}, "cells": [{"contact_face": "(0001)", "contact_strains_percent": [6.1, -0.5], "area_angstrom2": 83.7, "formula": "C44Al33Si106V90", "electron_barrier_eV": 0.36, "hole_barrier_eV": 0.76, "interface_energy_J_per_m2": 0.4, "rough_electron_barriers_at_the_semiconductors_upper_and_lower_faces_from_the_field_in_its_middle_eV": [0.48, 0.25], "k_mesh": [4, 4, 1], "largest_force_eV_per_angstrom": 0.1, "relaxation_settled": true, "thickest_mixed_layer_angstrom": 0.3, "contact_atoms": 167, "contact_atoms_over_3.6_angstrom_from_the_semiconductors": 121, "structure_from_the_learned_potential": {"lattice_angstrom": [[7.693, 0.0, 0.0], [0.0, 10.879, 0.0], [-0.946, -3.585, 48.969]], "species": ["V", "V", "V", "V", "V", "V", "V", "V", "V", "V", "V", "C", "C", "C", "C", "C", "C", "C", "C", "C", "C", "C", "V", "V", "V", "V", "V", "V", "V", "V", "V", "V", "V", "Si", "Si", "Si", "Si", "Si", "V", "Si", "Si", "Si", "V", "Si", "Si", "Si", "Si", "Si", "Si", "Si", "Si", "Si", "Si", "Si", "Si", "Si", "Si", "Si", "Si", "Si", "Si", "Si", "Si", "Si", "Si", "Si", "Si", "Si", "Si", "Si", "Si", "Si", "Si", "Si", "Si", "Si", "Si", "Si", "Si", "Si", "Si", "Si", "Si", "Si", "Si", "Si", "Si", "Si", "Si", "Si", "Si", "Si", "Si", "Si", "Si", "Si", "Si", "Si", "Si", "Si", "Si", "Si", "Si", "Si", "Si", "Si", "Si", "Si", "Si", "Si", "Si", "Si", "Si", "Si", "Si", "Si", "Si", "Si", "Si", "Si", "Si", "Si", "Si", "Si", "Si", "Si", "Si", "Si", "Si", "Si", "Si", "Si", "Si", "Si", "Si", "Si", "Si", "Si", "Si", "Si", "Si", "V", "V", "V", "V", "V", "V", "V", "V", "V", "V", "V", "C", "C", "C", "C", "C", "C", "C", "C", "C", "C", "C", "V", "V", "V", "V", "V", "V", "V", "V", "V", "V", "V", "Al", "Al", "Al", "Al", "Al", "Al", "Al", "Al", "Al", "Al", "Al", "V", "V", "V", "V", "V", "V", "V", "V", "V", "V", "V", "C", "C", "C", "C", "C", "C", "C", "C", "C", "C", "C", "V", "V", "V", "V", "V", "V", "V", "V", "V", "V", "V", "Al", "Al", "Al", "Al", "Al", "Al", "Al", "Al", "Al", "Al", "Al", "V", "V", "V", "V", "V", "V", "V", "V", "V", "V", "V", "C", "C", "C", "C", "C", "C", "C", "C", "C", "C", "C", "V", "V", "V", "V", "V", "V", "V", "V", "V", "V", "V", "Al", "Al", "Al", "Al", "Al", "Al", "Al", "Al", "Al", "Al", "Al"], "cartesian_positions_angstrom": [[1.955, 0.056, -15.873], [7.557, 2.032, -15.858], [4.102, 8.963, -15.829], [4.763, 1.056, -15.827], [2.667, 3.054, -15.82], [1.251, 7.946, -15.812], [5.457, 4.05, -15.808], [6.845, 9.923, -15.807], [0.588, 5.027, -15.788], [3.356, 5.972, -15.781], [6.183, 6.996, -15.774], [5.909, 2.361, -14.8], [2.437, 9.29, -14.8], [0.311, 0.382, -14.784], [3.131, 1.397, -14.771], [4.536, 7.322, -14.737], [1.033, 3.351, -14.74], [5.232, 10.321, -14.709], [3.829, 4.35, -14.703], [6.627, 5.352, -14.689], [1.736, 6.295, -14.676], [7.31, 8.288, -14.678], [7.068, 3.65, -13.724], [3.512, 10.601, -13.712], [1.512, 1.642, -13.707], [2.885, 7.637, -13.678], [0.841, 9.649, -13.672], [4.304, 2.714, -13.628], [6.423, 0.76, -13.627], [4.97, 5.736, -13.571], [0.108, 6.632, -13.565], [5.64, 8.702, -13.533], [2.197, 4.618, -13.53], [7.013, 9.899, -11.709], [6.334, 7.282, -11.694], [5.996, 2.616, -11.689], [0.314, 4.466, -11.65], [1.573, 8.174, -11.621], [1.719, 10.887, -11.617], [3.796, 9.321, -11.618], [2.167, 2.754, -11.622], [4.112, 4.26, -11.603], [3.861, 6.816, -11.491], [3.897, 10.844, -9.731], [5.792, 1.43, -9.666], [7.654, 10.891, -9.666], [2.013, 1.432, -9.637], [1.894, 6.878, -9.638], [0.042, 5.427, -9.545], [3.835, 5.378, -9.524], [5.773, 6.748, -9.509], [3.862, 9.568, -7.732], [0.03, 9.54, -7.728], [5.763, 2.715, -7.698], [1.959, 8.2, -7.706], [1.908, 2.683, -7.652], [7.697, 4.047, -7.671], [5.785, 8.218, -7.687], [3.826, 4.041, -7.624], [5.78, 6.815, -5.782], [5.773, 1.36, -5.77], [1.924, 6.822, -5.786], [1.928, 1.323, -5.743], [-0.004, -0.009, -5.778], [0.008, 5.444, -5.769], [3.86, -0.005, -5.774], [3.843, 5.467, -5.751], [0.0, 9.519, -3.846], [0.0, 4.08, -3.846], [3.846, 9.519, -3.846], [3.846, 4.08, -3.846], [1.923, 2.72, -3.846], [1.923, 8.159, -3.846], [5.77, 2.72, -3.846], [5.77, 8.159, -3.846], [1.923, 1.36, -1.923], [1.923, 6.8, -1.923], [5.77, 1.36, -1.923], [5.77, 6.8, -1.923], [3.846, 5.44, -1.923], [3.846, 0.0, -1.923], [0.0, 5.44, -1.923], [0.0, 0.0, -1.923], [3.846, 4.08, 0.0], [3.846, 9.519, 0.0], [0.0, 4.08, 0.0], [0.0, 9.519, 0.0], [5.77, 8.159, 0.0], [5.77, 2.72, 0.0], [1.923, 8.159, 0.0], [1.923, 2.72, 0.0], [5.77, 6.8, 1.923], [5.77, 1.36, 1.923], [1.923, 6.8, 1.923], [1.923, 1.36, 1.923], [0.0, 0.0, 1.923], [0.0, 5.44, 1.923], [3.846, 0.0, 1.923], [3.846, 5.44, 1.923], [0.0, 9.519, 3.846], [0.0, 4.08, 3.846], [3.846, 9.519, 3.846], [3.846, 4.08, 3.846], [1.923, 2.72, 3.846], [1.923, 8.159, 3.846], [5.77, 2.72, 3.846], [5.77, 8.159, 3.846], [1.924, 1.3, 5.737], [1.932, 6.846, 5.794], [5.752, 1.322, 5.748], [5.764, 6.836, 5.797], [3.842, 5.469, 5.756], [3.844, -0.057, 5.805], [0.006, 5.495, 5.734], [-0.017, -0.034, 5.803], [0.013, 4.031, 7.547], [5.777, 2.76, 7.593], [1.918, 2.71, 7.592], [3.818, 4.069, 7.639], [1.899, 8.178, 7.762], [7.676, 9.531, 7.788], [3.856, 9.518, 7.802], [5.766, 8.134, 7.79], [3.937, 0.247, 9.545], [7.621, 5.219, 9.513], [5.706, 6.567, 9.569], [5.881, 1.546, 9.564], [1.734, 6.696, 9.58], [1.921, 1.449, 9.56], [3.689, 5.365, 9.587], [0.027, 0.017, 9.731], [3.687, 4.152, 11.602], [5.637, 2.726, 11.618], [6.778, 9.659, 11.658], [6.339, 7.321, 11.663], [1.923, 2.462, 11.671], [4.455, 10.505, 11.712], [1.412, 7.678, 11.693], [0.071, 4.272, 11.693], [1.626, 10.168, 11.771], [3.851, 8.18, 11.867], [4.068, 2.096, 13.578], [7.578, 6.096, 13.59], [1.939, 4.055, 13.598], [6.093, 0.099, 13.692], [1.285, 1.052, 13.681], [4.727, 5.03, 13.682], [0.525, 9.054, 13.71], [6.852, 3.086, 13.705], [2.665, 7.102, 13.75], [3.332, 9.965, 13.77], [5.41, 8.025, 13.797], [6.39, 4.735, 14.729], [1.486, 5.714, 14.731], [3.587, 3.722, 14.733], [0.803, 2.744, 14.748], [2.889, 0.783, 14.762], [5.666, 1.767, 14.772], [0.066, 10.675, 14.794], [7.084, 7.689, 14.81], [4.29, 6.68, 14.812], [4.987, 9.69, 14.845], [2.163, 8.67, 14.851], [2.438, 2.434, 15.826], [0.337, 4.409, 15.829], [3.112, 5.362, 15.838], [7.323, 1.438, 15.847], [5.215, 3.401, 15.84], [5.948, 6.343, 15.864], [4.508, 0.472, 15.871], [1.011, 7.332, 15.882], [1.712, 10.333, 15.892], [6.632, 9.351, 15.9], [3.827, 8.343, 15.929], [2.67, 7.012, 18.029], [7.577, 6.03, 18.022], [4.772, 5.051, 18.015], [3.379, 10.021, 18.033], [0.585, 9.013, 18.032], [5.488, 8.014, 18.034], [4.072, 2.107, 18.017], [1.281, 1.122, 18.016], [6.178, 0.132, 18.024], [1.974, 4.066, 18.008], [6.874, 3.091, 18.009], [1.024, 7.357, 20.178], [5.919, 6.367, 20.177], [3.122, 5.378, 20.177], [1.722, 10.331, 20.176], [6.618, 9.34, 20.177], [3.82, 8.348, 20.174], [2.422, 2.417, 20.176], [7.318, 1.43, 20.175], [4.521, 0.44, 20.177], [0.325, 4.389, 20.176], [5.221, 3.404, 20.175], [2.18, 8.68, 21.264], [7.076, 7.69, 21.265], [4.278, 6.7, 21.265], [2.88, 0.769, 21.266], [0.082, 10.66, 21.266], [4.977, 9.67, 21.264], [3.58, 3.734, 21.266], [0.782, 2.746, 21.267], [5.678, 1.758, 21.266], [1.482, 5.71, 21.266], [6.378, 4.722, 21.266], [2.64, 7.031, 22.353], [7.535, 6.042, 22.354], [4.738, 5.053, 22.354], [3.339, 9.998, 22.353], [0.542, 9.01, 22.352], [5.436, 8.02, 22.352], [4.039, 2.087, 22.354], [1.241, 1.098, 22.354], [6.136, 0.109, 22.353], [1.941, 4.064, 22.355], [6.836, 3.075, 22.355], [0.984, 7.353, 24.507], [5.88, 6.365, 24.508], [3.082, 5.376, 24.508], [1.683, 10.32, 24.507], [6.579, 9.331, 24.507], [3.781, 8.342, 24.507], [2.383, 2.408, 24.508], [7.278, 1.418, 24.507], [4.481, 0.429, 24.507], [0.285, 4.386, 24.508], [5.18, 3.397, 24.507], [2.635, 7.025, 26.664], [7.532, 6.037, 26.664], [4.734, 5.047, 26.662], [3.335, 9.994, 26.663], [0.537, 9.004, 26.664], [5.433, 8.016, 26.663], [4.035, 2.081, 26.662], [1.237, 1.092, 26.662], [6.132, 0.103, 26.662], [1.937, 4.059, 26.663], [6.833, 3.07, 26.662], [2.176, 8.677, 27.753], [7.072, 7.688, 27.754], [4.274, 6.697, 27.752], [2.878, 0.766, 27.752], [0.079, 10.656, 27.752], [4.974, 9.668, 27.753], [3.577, 3.73, 27.753], [0.78, 2.741, 27.752], [5.675, 1.753, 27.752], [1.478, 5.708, 27.754], [6.374, 4.718, 27.752], [1.021, 7.356, 28.841], [5.917, 6.365, 28.837], [3.12, 5.376, 28.841], [1.722, 10.327, 28.838], [6.615, 9.338, 28.842], [3.819, 8.347, 28.838], [2.422, 2.412, 28.842], [7.316, 1.424, 28.841], [4.519, 0.437, 28.842], [0.323, 4.386, 28.842], [5.218, 3.399, 28.84], [2.686, 7.028, 30.983], [7.555, 6.021, 30.99], [4.782, 5.044, 30.996], [3.375, 10.012, 30.99], [0.584, 9.028, 30.98], [5.47, 8.005, 30.986], [4.073, 2.098, 31.004], [1.276, 1.111, 30.999], [6.172, 0.13, 30.995], [1.971, 4.054, 31.002], [6.867, 3.071, 31.004]]}, "structure_relaxed_in_r2scan": {"lattice_angstrom": [[7.693, 0.0, 0.0], [0.0, 10.879, 0.0], [-0.938, -3.582, 48.887]], "species": ["V", "V", "V", "V", "V", "V", "V", "V", "V", "V", "V", "C", "C", "C", "C", "C", "C", "C", "C", "C", "C", "C", "V", "V", "V", "V", "V", "V", "V", "V", "V", "V", "V", "Si", "Si", "Si", "Si", "Si", "V", "Si", "Si", "Si", "V", "Si", "Si", "Si", "Si", "Si", "Si", "Si", "Si", "Si", "Si", "Si", "Si", "Si", "Si", "Si", "Si", "Si", "Si", "Si", "Si", "Si", "Si", "Si", "Si", "Si", "Si", "Si", "Si", "Si", "Si", "Si", "Si", "Si", "Si", "Si", "Si", "Si", "Si", "Si", "Si", "Si", "Si", "Si", "Si", "Si", "Si", "Si", "Si", "Si", "Si", "Si", "Si", "Si", "Si", "Si", "Si", "Si", "Si", "Si", "Si", "Si", "Si", "Si", "Si", "Si", "Si", "Si", "Si", "Si", "Si", "Si", "Si", "Si", "Si", "Si", "Si", "Si", "Si", "Si", "Si", "Si", "Si", "Si", "Si", "Si", "Si", "Si", "Si", "Si", "Si", "Si", "Si", "Si", "Si", "Si", "Si", "Si", "Si", "V", "V", "V", "V", "V", "V", "V", "V", "V", "V", "V", "C", "C", "C", "C", "C", "C", "C", "C", "C", "C", "C", "V", "V", "V", "V", "V", "V", "V", "V", "V", "V", "V", "Al", "Al", "Al", "Al", "Al", "Al", "Al", "Al", "Al", "Al", "Al", "V", "V", "V", "V", "V", "V", "V", "V", "V", "V", "V", "C", "C", "C", "C", "C", "C", "C", "C", "C", "C", "C", "V", "V", "V", "V", "V", "V", "V", "V", "V", "V", "V", "Al", "Al", "Al", "Al", "Al", "Al", "Al", "Al", "Al", "Al", "Al", "V", "V", "V", "V", "V", "V", "V", "V", "V", "V", "V", "C", "C", "C", "C", "C", "C", "C", "C", "C", "C", "C", "V", "V", "V", "V", "V", "V", "V", "V", "V", "V", "V", "Al", "Al", "Al", "Al", "Al", "Al", "Al", "Al", "Al", "Al", "Al"], "cartesian_positions_angstrom": [[1.955, 0.049, -15.88], [7.541, 2.03, -15.87], [4.105, 8.96, -15.824], [4.749, 1.064, -15.834], [2.663, 3.062, -15.814], [1.256, 7.95, -15.801], [5.454, 4.045, -15.814], [6.832, 9.917, -15.81], [0.583, 5.021, -15.779], [3.363, 5.972, -15.787], [6.186, 6.988, -15.768], [5.898, 2.372, -14.799], [2.429, 9.291, -14.788], [0.293, 0.367, -14.795], [3.114, 1.387, -14.773], [4.545, 7.324, -14.723], [1.019, 3.343, -14.734], [5.218, 10.31, -14.707], [3.811, 4.356, -14.705], [6.622, 5.333, -14.69], [1.745, 6.295, -14.661], [7.31, 8.292, -14.673], [7.062, 3.623, -13.704], [3.494, 10.6, -13.689], [1.494, 1.625, -13.724], [2.9, 7.648, -13.667], [0.819, 9.646, -13.651], [4.266, 2.726, -13.625], [6.385, 0.761, -13.664], [4.968, 5.72, -13.572], [0.113, 6.624, -13.549], [5.648, 8.709, -13.504], [2.159, 4.608, -13.495], [6.945, 10.096, -11.773], [6.293, 7.189, -11.732], [5.976, 2.476, -11.766], [0.271, 4.683, -11.743], [1.562, 8.127, -11.64], [1.769, 10.842, -11.698], [3.852, 9.274, -11.616], [2.196, 2.696, -11.688], [4.08, 4.243, -11.637], [3.831, 6.777, -11.515], [3.91, 10.83, -9.745], [5.787, 1.444, -9.669], [7.659, 10.902, -9.674], [2.023, 1.431, -9.663], [1.898, 6.879, -9.647], [0.061, 5.4, -9.547], [3.858, 5.344, -9.538], [5.797, 6.73, -9.51], [3.867, 9.572, -7.74], [0.036, 9.545, -7.738], [5.749, 2.716, -7.696], [1.965, 8.194, -7.711], [1.908, 2.659, -7.66], [7.7, 4.026, -7.667], [5.79, 8.212, -7.705], [3.81, 4.039, -7.617], [5.782, 6.819, -5.789], [5.77, 1.36, -5.769], [1.923, 6.823, -5.785], [1.93, 1.32, -5.742], [-0.003, -0.01, -5.782], [0.009, 5.441, -5.777], [3.862, -0.012, -5.775], [3.843, 5.468, -5.752], [0.0, 9.519, -3.846], [0.0, 4.08, -3.846], [3.846, 9.519, -3.846], [3.846, 4.08, -3.846], [1.923, 2.72, -3.846], [1.923, 8.159, -3.846], [5.77, 2.72, -3.846], [5.77, 8.159, -3.846], [1.923, 1.36, -1.923], [1.923, 6.8, -1.923], [5.77, 1.36, -1.923], [5.77, 6.8, -1.923], [3.846, 5.44, -1.923], [3.846, 0.0, -1.923], [0.0, 5.44, -1.923], [0.0, 0.0, -1.923], [3.846, 4.08, 0.0], [3.846, 9.519, 0.0], [0.0, 4.08, 0.0], [0.0, 9.519, 0.0], [5.77, 8.159, 0.0], [5.77, 2.72, 0.0], [1.923, 8.159, 0.0], [1.923, 2.72, 0.0], [5.77, 6.8, 1.923], [5.77, 1.36, 1.923], [1.923, 6.8, 1.923], [1.923, 1.36, 1.923], [0.0, 0.0, 1.923], [0.0, 5.44, 1.923], [3.846, 0.0, 1.923], [3.846, 5.44, 1.923], [0.0, 9.519, 3.846], [0.0, 4.08, 3.846], [3.846, 9.519, 3.846], [3.846, 4.08, 3.846], [1.923, 2.72, 3.846], [1.923, 8.159, 3.846], [5.77, 2.72, 3.846], [5.77, 8.159, 3.846], [1.92, 1.307, 5.745], [1.928, 6.848, 5.797], [5.738, 1.33, 5.755], [5.759, 6.839, 5.798], [3.841, 5.471, 5.758], [3.836, -0.059, 5.81], [0.002, 5.497, 5.741], [-0.026, -0.024, 5.798], [0.005, 4.037, 7.558], [5.768, 2.758, 7.607], [1.919, 2.723, 7.598], [3.814, 4.086, 7.648], [1.886, 8.185, 7.766], [7.661, 9.54, 7.778], [3.848, 9.527, 7.82], [5.756, 8.134, 7.79], [3.916, 0.251, 9.579], [7.607, 5.206, 9.543], [5.698, 6.591, 9.596], [5.867, 1.554, 9.588], [1.717, 6.712, 9.594], [1.892, 1.468, 9.565], [3.673, 5.364, 9.616], [0.031, 0.004, 9.733], [3.64, 4.169, 11.649], [5.639, 2.733, 11.66], [6.804, 9.676, 11.706], [6.367, 7.281, 11.72], [1.94, 2.381, 11.726], [4.446, 10.518, 11.77], [1.356, 7.59, 11.757], [0.025, 4.352, 11.768], [1.659, 10.178, 11.839], [3.85, 8.171, 11.856], [4.084, 2.099, 13.602], [7.581, 6.098, 13.61], [1.912, 4.027, 13.61], [6.095, 0.089, 13.737], [1.288, 1.036, 13.716], [4.766, 5.016, 13.691], [0.51, 9.024, 13.747], [6.855, 3.078, 13.739], [2.663, 7.092, 13.77], [3.32, 9.944, 13.81], [5.415, 8.037, 13.808], [6.412, 4.719, 14.769], [1.502, 5.699, 14.743], [3.604, 3.723, 14.747], [0.802, 2.735, 14.78], [2.9, 0.774, 14.786], [5.677, 1.762, 14.8], [0.069, 10.646, 14.832], [7.089, 7.693, 14.844], [4.308, 6.671, 14.82], [4.982, 9.679, 14.891], [2.168, 8.656, 14.886], [2.451, 2.436, 15.846], [0.35, 4.407, 15.86], [3.136, 5.357, 15.85], [7.336, 1.434, 15.878], [5.229, 3.402, 15.883], [5.958, 6.345, 15.888], [4.518, 0.474, 15.906], [1.024, 7.318, 15.911], [1.717, 10.318, 15.926], [6.627, 9.348, 15.942], [3.836, 8.324, 15.96], [2.699, 6.999, 18.038], [7.604, 6.023, 18.038], [4.805, 5.057, 18.023], [3.417, 10.018, 18.043], [0.625, 9.002, 18.046], [5.521, 8.003, 18.045], [4.104, 2.111, 18.031], [1.321, 1.129, 18.027], [6.217, 0.14, 18.041], [2.015, 4.069, 18.022], [6.915, 3.094, 18.022], [1.028, 7.35, 20.164], [5.925, 6.36, 20.168], [3.129, 5.372, 20.169], [1.727, 10.328, 20.164], [6.621, 9.334, 20.161], [3.823, 8.341, 20.158], [2.43, 2.414, 20.169], [7.325, 1.427, 20.166], [4.526, 0.438, 20.168], [0.333, 4.386, 20.17], [5.226, 3.4, 20.166], [2.182, 8.674, 21.255], [7.078, 7.684, 21.258], [4.281, 6.695, 21.26], [2.883, 0.764, 21.262], [0.085, 10.653, 21.258], [4.978, 9.662, 21.255], [3.585, 3.728, 21.266], [0.787, 2.74, 21.264], [5.682, 1.753, 21.262], [1.486, 5.705, 21.264], [6.382, 4.716, 21.264], [2.639, 7.027, 22.354], [7.535, 6.039, 22.358], [4.739, 5.047, 22.359], [3.337, 9.991, 22.352], [0.539, 9.004, 22.351], [5.434, 8.015, 22.353], [4.04, 2.08, 22.358], [1.241, 1.09, 22.356], [6.136, 0.102, 22.354], [1.941, 4.058, 22.359], [6.837, 3.07, 22.358], [0.956, 7.347, 24.489], [5.851, 6.359, 24.489], [3.054, 5.37, 24.489], [1.654, 10.307, 24.488], [6.55, 9.32, 24.488], [3.753, 8.334, 24.488], [2.353, 2.398, 24.489], [7.248, 1.406, 24.488], [4.451, 0.417, 24.488], [0.255, 4.379, 24.489], [5.151, 3.389, 24.488], [2.635, 7.026, 26.623], [7.532, 6.037, 26.622], [4.735, 5.048, 26.619], [3.335, 9.993, 26.622], [0.537, 9.003, 26.624], [5.432, 8.015, 26.624], [4.037, 2.08, 26.617], [1.239, 1.09, 26.619], [6.134, 0.102, 26.62], [1.938, 4.059, 26.619], [6.834, 3.069, 26.617], [2.177, 8.674, 27.72], [7.074, 7.685, 27.72], [4.277, 6.695, 27.717], [2.881, 0.764, 27.713], [0.081, 10.652, 27.716], [4.977, 9.666, 27.718], [3.581, 3.728, 27.712], [0.784, 2.74, 27.712], [5.679, 1.751, 27.712], [1.48, 5.706, 27.718], [6.378, 4.715, 27.713], [1.022, 7.353, 28.817], [5.919, 6.361, 28.808], [3.124, 5.373, 28.809], [1.725, 10.329, 28.809], [6.617, 9.338, 28.814], [3.821, 8.346, 28.811], [2.427, 2.412, 28.808], [7.321, 1.424, 28.807], [4.522, 0.438, 28.809], [0.327, 4.384, 28.809], [5.224, 3.397, 28.807], [2.72, 7.028, 30.93], [7.585, 6.018, 30.937], [4.812, 5.04, 30.94], [3.412, 10.021, 30.936], [0.619, 9.04, 30.927], [5.498, 8.008, 30.93], [4.106, 2.112, 30.95], [1.31, 1.122, 30.944], [6.208, 0.141, 30.942], [2.006, 4.063, 30.949], [6.899, 3.073, 30.952]]}}], "notes_on_the_results": {"notes": ["the search could add or remove atoms at the chemical potentials given, as if from a reservoir, and the interface energy includes what that gained; had the two crystals been their only source, with pure elements left over, the same cells would give 1.42 J/m², or less if those elements reacted in turn"]}, "run_times": ["structure search with the learned potential PET-MAD, 4 runs (220 to 305 atoms): 1,355 to 1,969 s each on 16 vCPUs (AMD EPYC).", "r²SCAN relaxation in our DFT code (273 atoms): 433 s on 16 vCPUs (Intel Xeon).", "r²SCAN single point in our DFT code (273 atoms): 1,844 s on 60 vCPUs (AMD EPYC)."]}